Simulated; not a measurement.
{"formula": "La2WO6", "space_group": "Pbca", "property": "spin–orbit splittings at the band edges", "method": {"name": "r²SCAN with spin–orbit coupling", "program": "dft", "known_error": "In our tests on 11 semiconductors with no atom heavier than tellurium, r²SCAN's split-off energies were typically 5% under the measured ones (in Carrier and Wei, arXiv:cond-mat/0403409), while its gaps are usually too narrow, and its spin splittings have had only one test against measurement (Sakano et al., arXiv:1205.3005)."}, "notes": ["The bands, and so the gap, were made self-consistent with spin–orbit coupling, with no atom moved.", "The crystal has an inversion, which with time reversal keeps every level twofold, so no band's spins are split.", "Coordinates of k are in the reciprocal axes of the conventional cell.", "The remaining notes are on the crystal's structure and ground state.", "In a wide-gap oxide of Ti, V, Nb, Ta, Mo or W, the gap in r²SCAN is typically 0 to 15% below the measured edge of absorption, by our tests."], "structure": {"cell": {"a": 5.716, "b": 16.141, "c": 11.312}, "sites": [["La", "8c", 0.0601, 0.238, 0.1366], ["La", "8c", 0.0891, 0.0639, 0.3621], ["W", "8c", 0.0931, 0.1213, 0.8756], ["O", "8c", 0.0734, 0.0221, 0.7953], ["O", "8c", 0.0969, 0.6075, 0.5], ["O", "8c", 0.1309, 0.5865, 0.9492], ["O", "8c", 0.1584, 0.6643, 0.7333], ["O", "8c", 0.1435, 0.2358, 0.9206], ["O", "8c", 0.1815, 0.6484, 0.2359]], "relaxed_in": "r²SCAN", "starting_structure": "a calculated one from the Alexandria database"}, "values": {"r²SCAN_gap_without_the_coupling_eV": 3.39, "r²SCAN_gap_with_the_coupling_eV": 3.35, "valence_top_at": "zone-boundary point k = (0, 0, 0.5)", "conduction_bottom_at": "Γ", "valence_spin_splitting_meV": 0, "valence_spin_splitting_coefficient_α_eV_Å": 0, "conduction_spin_splitting_meV": 0, "conduction_spin_splitting_coefficient_α_eV_Å": 0}, "ground_state": {"method": "r²SCAN", "program": "dft", "energy_above_hull_meV_per_atom": 12, "magnetic_order": "none"}, "notes_on_the_results": {"notes": ["Without the coupling, neither edge is a threefold level that lies clear of the other bands, so no split-off energy is given.", "The remaining notes are on the crystal's structure and ground state.", "The crystal lies 12 meV per atom above another structure of this formula, one from the Materials Project in space group P2_12_12_1."]}, "run_times": {"this_property": ["r²SCAN+SOC single point with band energies (72 atoms, 8 k-points, with a search for the band edges over many further k-points): 66 s on 16 vCPUs (AMD EPYC)."]}}